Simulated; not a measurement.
{"formula": "Sc2Ti2GeSi", "space_group": "P4mm", "property": "plasma frequency and Fermi velocity", "method": {"name": "r²SCAN", "program": "The DFT code and BoltzTraP2 26.3.1", "known_error": "In our tests on 28 metals, its plasma frequencies missed the measured ones by 13% in the median and were mostly too high, most of all in the magnets Fe and FeSn, at 1.7 and 2.6 times the measured."}, "notes": ["BoltzTraP2 interpolated the bands from 255 irreducible k-points. The sums over the Fermi surface are at 300 K, without spin–orbit coupling. The plasma frequency is Drude's, unscreened. All electrons are taken to have one mean free path λ, which isn't calculated. Correlations that make electrons heavier are left out.", "These are the figures of the magnetic order that is given, and can change much with that order.", "The remaining notes are on the crystal's structure and ground state.", "r²SCAN can give a metal moments that are too large, or that the real one lacks, and can choose the wrong order."], "values": {"plasma_frequency_eV": 2.24, "rms_fermi_velocity_1e5_m_per_s": 2.93, "resistivity_times_mean_free_path_1e-16_ohm_m2": 30.8, "lowest_plasma_frequency_eV": 0.42, "highest_plasma_frequency_eV": 2.73, "resistivity_times_mean_free_path_along_best_axis_1e-16_ohm_m2": 20.9, "resistivity_times_mean_free_path_along_worst_axis_1e-16_ohm_m2": 608}, "structure": {"cell": {"a": 3.895, "c": 7.277}, "sites": [["Sc", "1a", 0, 0, 0], ["Sc", "1b", 0.5, 0.5, 0.3059], ["Ti", "2c", 0.5, 0, 0.6576], ["Ge", "1a", 0, 0, 0.3937], ["Si", "1b", 0.5, 0.5, 0.9122]], "relaxed_in": "r²SCAN", "starting_structure": "a calculated one from the Open Quantum Materials Database"}, "ground_state": {"method": "r²SCAN", "program": "dft", "energy_above_hull_meV_per_atom": 0, "magnetic_order": "antiferromagnetic"}, "notes_on_the_results": {"notes": ["The plasma frequency is 2.73 eV in the ab plane and 0.42 along c, with a root mean square of 2.24. On their own k-mesh, these sums have 0.41 states per eV and atom at the Fermi level.", "The resistivity times λ is 20.9 × 10⁻¹⁶ Ω m² in the ab plane and 608 along c, with a harmonic mean of 30.8."]}, "run_times": {"this_property": ["r²SCAN single point with band energies, 5 runs (12 atoms, 400 k-points, spin-polarised): from 19 s (bands at 45 k-points) to 76 s (bands at 320 k-points) on 16 vCPUs (AMD EPYC), summing to 4.0 min.", "BoltzTraP2, band interpolation and Boltzmann transport, 3 runs (12 atoms, 18 bands): from 3 s (45 irreducible k-points) to 4 s (255 irreducible k-points) on 4 vCPUs (AMD EPYC), summing to 10 s.", "Together these used 65 vCPU-minutes."]}}